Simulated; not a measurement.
{"formula": "PbCo(SeO3)2", "space_group": "Pna2_1", "property": "orbital make-up of the electronic states", "method": {"name": "r²SCAN+U (U = 2.3 eV on Co), with Löwdin's projections of the states", "program": "our DFT code", "known_error": "In our tests on eleven compounds of Cr to Ni, VASP's U, which acts on other orbitals than our DFT code's, gave the d states 1 to 9 points more of the valence edge, in one made the lowest empty state another band's, and moved the d states' centre up by up to 0.4 eV and the anion's p down by up to 0.6 in the five where those were compared, while another choice of orbitals often changes a share by 10 to 60% of itself."}, "notes": ["Our DFT code projects the states on free atoms' orbitals, made orthogonal by Löwdin's method, and our own script averages over energy, so counts and shares are approximate.", "A shell's centre is the mean energy of the middle 80% of its filled states, over all its element's atoms, and its marks are the means around their 10% and 90% points. Its count includes its share of the bonds, so a formally empty shell has one too.", "What a shell has below the lowest energy that is counted, as in the 2s bands of N, O and F, is left out, so its count can be short.", "Energies are from the valence-band top, and states are counted down to −12 eV, or −17 for Pb 6s. A shell may have gaps between its marks, so its centre is a mean and needn't be a level. Weight in a distant band can pull a mark far out, and the centre too.", "The U lowers the filled states of the shell that it acts on and raises the empty ones, so these figures depend on its size.", "The shares of the highest filled and the lowest empty state are means over any states that are degenerate with them. Those within 0.3 eV can differ, since a flatter band nearby can outweigh that state.", "The rest of the states lies in shells that aren't named, such as most elements' outer s, or in no orbital, as between the atoms. Most metals' empty p shells aren't projected on, so their neighbours' counts and shares take in part of that weight.", "These states are calculated without spin–orbit coupling, which would split Pb 6p and Se 4p.", "The remaining notes are on the crystal's structure and ground state.", "In our tests on oxides, the gap in r²SCAN with a U missed measured ones by 0.5 eV on average, and was about as often too wide as too narrow.", "With spin–orbit coupling a gap in r²SCAN+U is usually too narrow, so it needn't be nearer the real one than the gap without.", "r²SCAN+U can choose the wrong magnetic order, or give one to a crystal that really has none.", "With a U, an order of the d orbitals can distort a crystal far more than it really does."], "caution": "The crystal's structure or ground state is in some doubt; see the notes after the results.", "structure": {"cell": {"a": 12.831, "b": 7.97, "c": 5.488}, "sites": [["Pb", "4a", 0.122, 0.0035, 0], ["Co", "4a", 0.0964, 0.6965, 0.4948], ["Se", "4a", 0.0728, 0.2957, 0.4953], ["Se", "4a", 0.2092, 0.4918, 0.9939], ["O", "4a", 0.0106, 0.193, 0.7334], ["O", "4a", 0.0118, 0.1949, 0.2535], ["O", "4a", 0.0128, 0.481, 0.4954], ["O", "4a", 0.1604, 0.9383, 0.4903], ["O", "4a", 0.2114, 0.6247, 0.2367], ["O", "4a", 0.2108, 0.625, 0.7502]], "relaxed_in": "r²SCAN+U (U = 2.3 eV on Co)", "starting_structure": "a measured one from the Crystallography Open Database"}, "values": {"filled_shells": {"Pb 6s": {"electrons_per_atom": 1.9, "centre_eV": -5.88, "lower_mark_eV": -7.7, "upper_mark_eV": -1.2}, "Pb 6p": {"electrons_per_atom": 0.9, "centre_eV": -3.65, "lower_mark_eV": -6.7, "upper_mark_eV": -1.5}, "Co 3d": {"electrons_per_atom": 7.2, "centre_eV": -2.4, "lower_mark_eV": -5.1, "upper_mark_eV": -0.3}, "Se 4p": {"electrons_per_atom": 2.1, "centre_eV": -5.32, "lower_mark_eV": -7.1, "upper_mark_eV": -1.6}, "O 2p": {"electrons_per_atom": 4.9, "centre_eV": -3.29, "lower_mark_eV": -6.8, "upper_mark_eV": -1.0}}, "shares_within_0.3_eV_of_the_valence_band_top_percent": {"Co 3d": 58, "O 2p": 33, "Se 4p": 3, "Pb 6s": 2, "Pb 6p": 1, "the rest": 3}, "shares_within_0.3_eV_of_the_conduction_band_bottom_percent": {"Co 3d": 65, "Pb 6p": 12, "Se 4p": 10, "O 2p": 7, "the rest": 6}, "shares_of_the_highest_filled_state_percent": {"Co 3d": 47, "O 2p": 38, "Se 4p": 6, "Pb 6s": 2, "the rest": 6}, "shares_of_the_lowest_empty_state_percent": {"Pb 6p": 53, "Se 4p": 15, "Co 3d": 9, "O 2p": 7, "the rest": 17}}, "ground_state": {"method": "r²SCAN+U", "program": "our DFT code", "energy_above_hull_meV_per_atom": 0, "magnetic_order": "antiferromagnetic"}, "notes_on_the_results": {"notes": ["The remaining notes are on the crystal's structure and ground state.", "The crystal's relaxation began in space group Pnma with 40 atoms in the primitive cell, and didn't keep that symmetry.", "The electrons with a U may settle in several states, and this is the lowest that a search found in this cell.", "The ground state's band edges weren't searched for again with spin–orbit coupling, so its gap with that may be too wide."]}, "run_times": {"this_property": ["Our DFT code, r²SCAN+U single point with density of states (40 atoms, 60 k-points, 350-point k-mesh for the density of states, spin-polarised): 11 min on 16 vCPUs (AMD EPYC)."]}}